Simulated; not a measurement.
{"formula": "InGaAs2", "space_group": "P-4m2", "property": "point defect", "of": {"defect": "C on As's site"}, "method": {"name": "HSE06 supercell at one k-point, with the atoms held where r²SCAN+rVV10 left them after a search in PBEsol, and corrected for its size", "program": "VASP 6.6.1, with our DFT code for the band gap and the permittivities, and pydefect 0.10.1 for the correction", "known_error": "Only two deep acceptors' levels were checked, which were 0.06 and 0.13 eV deeper than measured."}, "notes": ["Only the nearest neighbours are listed, so longer bonds may be left out.", "A shallow level's depth isn't the hybrid's own, since the model takes its mass and permittivity from the study in r²SCAN."], "caution": "Some of these results are doubtful; see the notes after them.", "values": {"host_band_gap_eV": 0.7, "stable_charges": [0, -1], "transition_levels": [{"charges": "0/-1", "above_valence_band_eV": 0.02, "below_conduction_band_eV": 0.68, "kind": "shallow acceptor"}]}, "structure": {"cell": {"a": 4.136, "c": 5.898}, "sites": [["In", "1a", 0, 0, 0], ["Ga", "1c", 0.5, 0.5, 0.5], ["As", "2g", 0, 0.5, 0.2702]], "relaxed_in": "r²SCAN+rVV10", "starting_structure": "a calculated one from the Materials Project"}, "ground_state": {"method": "r²SCAN+rVV10", "program": "our DFT code", "energy_above_hull_meV_per_atom": 23, "magnetic_order": "none"}, "notes_on_the_results": {"notes": ["Charges from +1 to −1 were calculated, in a supercell of 48 atoms whose images lie 11.0 Å apart. There, at one mean-value k-point, away from Γ, VASP relaxed eight defect structures with PBEsol, and then, with r²SCAN+rVV10, the best at each charge that the defect held. A relaxation stops, often at its first step in the second functional, once it is predicted to gain under 4 meV more in the first or 8 meV in the second, and that gain is counted. One that runs out of steps may have up to 50 meV left. The size correction (after Kumagai and Oba) uses a static permittivity of 14.7 to 15.3 by axis. Across a direct gap of only 0.37 eV that permittivity may be too large, and so the correction too small.", "VASP then ran HSE06 on two of the defect's structures and on the perfect cell, with the atoms held. Those are the states that were stable in r²SCAN or might become so, and the hybrid hasn't tested any other charge. The valence-band top is the perfect cell's highest level, moved by r²SCAN's step from its k-point to the true top, and the gap of 0.7 eV is HSE06's by our DFT code.", "As the Fermi level rises through the gap, the defect's charge goes from 0 to −1. (0/−1) is shallow: no deeper state of its hole was found, and a hydrogen-like model with a calculated band mass of 0.38 free-electron masses binds it by roughly 0.023 eV. No positive state was found to be stable in the gap.", "Counting from the valence-band top, the study from r²SCAN+rVV10's energies, in the same gap, has (0/−1) shallow, about 0.023 eV from the valence-band top by a hydrogen-like model.", "At a charge of −1, it has 2 Ga at 2.04 Å and 2 In at 2.24 Å, where As had 2 Ga at 2.47 Å and 2 In at 2.61 Å.", "In HSE06 some of the charge is in a band at a charge of 0, so that state is left out.", "These further numbers aren't settled. A state at a charge of 0 isn't counted, since some of the charge is in a band. If it is counted, then by HSE06's own states, at 0 and −1, (0/−1) lies 0.18 eV inside the valence band. The energy of so spread a hole depends on the cell. At its one k-point, the perfect crystal's highest filled level lies 0.49 eV below the valence-band top, and the hole gains up to 0.11 eV by exchange with itself.", "The remaining notes are on the crystal's structure and ground state.", "Another structure of this formula, one from Alexandria in space group I-42d, lies 15 meV per atom below the crystal.", "In r²SCAN+rVV10, a gap as narrow as this crystal's is often half the real one, or less."]}, "run_times": {"this_property": ["Our DFT code, r²SCAN single point, 2 runs (4 atoms): 5 s (96 k-points) and 10 s (392 k-points) on 4 vCPUs (AMD EPYC).", "Our DFT code, r²SCAN single point with band energies, 4 runs (4 atoms): from 6 s (216 k-points, bands at 3 k-points) to 14 s (216 k-points, bands at 138 k-points) on 4 vCPUs (AMD EPYC), summing to 34 s.", "Our DFT code, HSE06 single point with band energies (4 atoms, 245 k-points, bands at 1 k-point): 33 s on 16 vCPUs (AMD EPYC).", "Our DFT code, r²SCAN DFPT Γ-point phonons, permittivity and Born charges with their ground state (4 atoms, 392 k-points, further k-points of its own for the field's response): 38 s on 16 vCPUs (AMD EPYC).", "pydefect, finite-size charge corrections, 8 runs: 2 to 3 s each on 4 vCPUs, summing to 20 s.", "Its runs, timed or not, include those on the perfect crystal, and the semilocal search for the defect's structures."]}}